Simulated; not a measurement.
{"formula": "BaB2S6", "space_group": "Cmce", "property": "band gap under pressure", "method": {"name": "r²SCAN, from cells of slightly less and more volume with the shape and atoms relaxed, at 0 K", "program": "dft", "known_error": "In our tests of r²SCAN on nine mostly stiff crystals without moments, the gap's dE/d ln V was on average 1.0 eV from the measured one and its dE/dP 7 meV per GPa, though a soft crystal's error per GPa can be many times that."}, "notes": ["The remaining notes are on the crystal's structure and ground state.", "The gap in r²SCAN is typically 20 to 30% too narrow, by our tests."], "values": {"gap_slope_with_pressure_meV_per_GPa": -49.2, "gap_slope_with_log_volume_eV": 1.34, "least_direct_gap_slope_with_log_volume_eV": 1.53, "hydrostatic_bulk_modulus_GPa": 27.1}, "structure": {"cell": {"a": 10.687, "b": 7.316, "c": 9.906}, "sites": [["Ba", "4a", 0, 0, 0], ["B", "8d", 0.3857, 0, 0], ["S", "8f", 0, 0.091, 0.3649], ["S", "16g", 0.2115, 0.1872, 0.5855]], "relaxed_in": "r²SCAN", "starting_structure": "a guess, made by putting other elements into another crystal's structure, and relaxing or resizing it with learned potentials"}, "ground_state": {"method": "r²SCAN", "program": "dft", "energy_above_hull_meV_per_atom": 0, "band_gap_eV": 2.75, "magnetic_order": "none"}, "notes_on_the_results": {"notes": ["With 2% less and more volume (steps of 0.02 in ln V), and the shape and atoms relaxed, the pressure changes by +0.60 and −0.48 GPa, which is a bulk modulus of 27.1 GPa. Each 1% of volume changes a by 0.19%, b by 0.13% and c by 0.67%.", "The r²SCAN gap changes by −27 meV when squeezed and by +27 meV when stretched, so dE/d ln V is 1.34 eV and dE/dP is −49.2 meV per GPa.", "The least direct gap changes by −31 meV when squeezed and by +30 meV when stretched, so its dE/d ln V is 1.53 eV and its dE/dP is −56.4 meV per GPa."]}, "run_times": {"this_property": ["r²SCAN relaxation in a fixed cell, 8 runs (18 atoms, 96 k-points): from 8 s (1 step) to 20 s (5 steps) on 16 vCPUs (AMD EPYC), summing to 1.8 min.", "r²SCAN single point with band energies, 3 runs (18 atoms, 32 k-points, bands at 23 k-points): 16 to 17 s each on 4 vCPUs (AMD EPYC), summing to 49 s.", "Together these used 31 vCPU-minutes."]}}